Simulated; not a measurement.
{"formula": "K5(AsO4)F2", "space_group": "Amm2", "property": "effective masses", "method": {"name": "r²SCAN without spin–orbit coupling or phonons, as the bare bands' conductivity masses, averaged over each edge's carriers at 300 K", "program": "The DFT code and BoltzTraP2 26.3.1", "known_error": "We have no test on bands as narrow as its holes', whose masses depend strongly on the functional, and whose real carriers often hop as small polarons, while in our tests the electrons' masses of 12 semiconductors were 8% off HSE06's."}, "notes": ["A carrier's mass is the harmonic mean over directions.", "The distance to the next band is the least at one k-point, among the states within 0.1 eV of the edge.", "Values are capped at 50 mₑ. A heavier mass is only rough, and the interpolation's noise can make it far too light.", "Coordinates of k are in the reciprocal axes of the conventional cell.", "The remaining notes are on the crystal's structure and ground state.", "The gap in r²SCAN is typically 20 to 30% too narrow, by our tests."], "values": {"electron_mass_mₑ": 0.55, "electron_masses_by_direction_mₑ": {"along b": 0.54, "along a": 0.56, "along c": 0.56}, "electron_density_of_states_mass_mₑ": 0.54, "effective_density_of_conduction_states_at_300_K_per_cm3": 1e+19, "conduction_bottom_at": "Γ", "distance_to_the_next_conduction_band_eV": 2.02, "hole_mass_mₑ": 7.9, "hole_masses_by_direction_mₑ": {"along a": 2.8, "along b": "over 50", "along c": "over 50"}, "hole_density_of_states_mass_mₑ": 20, "effective_density_of_valence_states_at_300_K_per_cm3": 2.3e+21, "valence_top_at": "zone-boundary point k = (0, 0.5, 0.5)", "distance_to_the_next_valence_band_eV": 0.0}, "structure": {"cell": {"a": 7.625, "b": 9.568, "c": 6.182}, "sites": [["K", "2a", 0, 0, 0], ["K", "8f", 0.2625, 0.1856, 0.4849], ["As", "2b", 0.5, 0, 0.9849], ["O", "4c", 0.3189, 0, 0.1456], ["O", "4e", 0.5, 0.1428, 0.821], ["F", "4d", 0, 0.2173, 0.7456]], "relaxed_in": "r²SCAN", "starting_structure": "a calculated one from the Alexandria database"}, "ground_state": {"method": "r²SCAN", "program": "dft", "energy_above_hull_meV_per_atom": 33, "magnetic_order": "none"}, "notes_on_the_results": {"notes": ["The valence band comes within 0.02 eV of its top at Γ too.", "Holes, whose edge lies at the zone-boundary point k = (0, 0.5, 0.5): 2.76 mₑ along a, 97 along b and 170 along c, with a harmonic mean of 7.92. Their band comes within 0.02 eV of that edge at Γ, where the gap counts as direct. Their density-of-states mass, with all bands and valleys, is 20.5 mₑ. At the edge's own wavevector, the next band lies 0.08 eV lower. Among the states within 0.1 eV of the edge, that vertical distance falls to zero."]}, "run_times": {"this_property": ["r²SCAN single point with band energies, 2 runs (12 atoms, 48 k-points): 11 s (bands at 1 k-point) and 25 s (bands at 52 k-points) on 4 vCPUs (Intel Xeon).", "r²SCAN single point with band energies, 4 runs (12 atoms, 48 k-points): from 16 s (bands at 203 k-points) to 27 s (bands at 320 k-points) on 16 vCPUs (Intel Xeon), summing to 83 s.", "BoltzTraP2, band interpolation and Boltzmann transport (12 atoms, 4 bands, 503 irreducible k-points): 6 s on 4 vCPUs (AMD EPYC).", "Together these used 25 vCPU-minutes."]}}